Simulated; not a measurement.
{"formula": "LiTaO3", "space_group": "R3m", "property": "band gap", "method": {"name": "HSE06, without phonons or spin–orbit coupling, but for the values that name the coupling", "program": "dft"}, "notes": ["HSE06's band edges were sought on its k-mesh, at points where the ground state's bands lie at or near their edges, and where its own levels pointed to a narrower gap. So a place that symmetry doesn't fix is usually taken from those bands, and is only rough.", "The change that spin–orbit coupling makes to the gap is from HSE06 made self-consistent with it.", "Coordinates of k are in the reciprocal axes of the conventional cell."], "values": {"band_gap_eV": 4.59, "gap_type": "indirect", "valence_top_at": "zone-boundary point k = (0, 0, 1.5)", "conduction_bottom_at": "near k = (0.07, 0, 0.07)", "least_direct_gap_eV": 5.6, "least_direct_gap_at": "near k = (0.07, 0, 0.07)", "band_gap_with_spin_orbit_eV": 4.49, "least_direct_gap_with_spin_orbit_eV": 5.48}, "measured": ["Measured on LiTaO3 (R3c): band gap 4.8 eV.", "Measured on LiTaO3 (R3c): band gap 4.7 eV.", "Measured on LiTaO3 (R3c): smallest direct gap 4.9 eV (298 K)."], "structure": {"cell": {"a": 5.509, "c": 7.002}, "sites": [["Li", "3a", 0, 0, 0], ["Ta", "3a", 0, 0, 0.3948], ["O", "9b", 0.1602, 0.8398, 0.1917]], "relaxed_in": "r²SCAN", "starting_structure": "a calculated one from the Alexandria database"}, "ground_state": {"method": "r²SCAN", "program": "dft", "energy_above_hull_meV_per_atom": 105, "band_gap_eV": 3.59, "band_gap_with_spin_orbit_eV": 3.47, "magnetic_order": "none"}, "notes_on_the_results": {"notes": ["The remaining notes are on the crystal's structure and ground state.", "The crystal lies 105 meV per atom above another structure of this formula, a measured one (COD 2101846) in space group R3c."], "on_the_method": {"known_error": "In our tests on 35 oxides of early transition metals to which it gave over 4 eV, HSE06's gap was always wider than the measured one, mostly an edge of absorption, by 1.0 eV on average."}}, "run_times": {"this_property": ["HSE06 single point with band energies, 2 runs (5 atoms): 5 s (54 k-points, bands at 2 k-points) and 12 s (108 k-points, bands at 3 k-points) on 16 vCPUs.", "HSE06+SOC single point with band energies (5 atoms, 54 k-points, bands at 2 k-points): 29 s on 16 vCPUs (Intel Xeon).", "Together these used 12 vCPU-minutes."]}}